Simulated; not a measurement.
{"formula": "Na2Al2Si3O10·3H2O", "space_group": "Cc", "property": "spin–orbit splittings at the band edges", "method": {"name": "r²SCAN with spin–orbit coupling", "program": "dft", "known_error": "In our tests on 11 semiconductors with no atom heavier than tellurium, r²SCAN's split-off energies were typically 5% under the measured ones (in Carrier and Wei, arXiv:cond-mat/0403409), while its gaps are usually too narrow, and its spin splittings have had only one test against measurement (Sakano et al., arXiv:1205.3005)."}, "notes": ["The bands, and so the gap, were made self-consistent with spin–orbit coupling, with no atom moved.", "Coordinates of k are in the reciprocal axes of the conventional cell.", "The remaining notes are on the crystal's structure and ground state.", "The gap in r²SCAN is typically 20 to 30% too narrow, by our tests."], "caution": "The crystal's structure or ground state is in some doubt; see the notes after the results.", "values": {"r²SCAN_gap_without_the_coupling_eV": 5.3, "r²SCAN_gap_with_the_coupling_eV": 5.3, "valence_top_at": "zone-boundary point k = (0, 1, 0)", "conduction_bottom_at": "Γ", "valence_spin_splitting_meV": 0, "valence_spin_splitting_coefficient_α_eV_Å": "under 0.05", "conduction_spin_splitting_meV": 0, "conduction_spin_splitting_coefficient_α_eV_Å": "under 0.05"}, "structure": {"cell": {"a": 6.478, "b": 19.244, "c": 9.928, "beta": 111.26}, "sites": [["Na", "4a", 0, 0.1211, 0], ["Na", "4a", 0.176, 0.3289, 0.6725], ["Al", "4a", 0.1821, 0.2155, 0.432], ["Al", "4a", 0.2784, 0.0411, 0.6108], ["H", "4a", 0.1068, 0.459, 0.5221], ["H", "4a", 0.3129, 0.4719, 0.6573], ["H", "4a", 0.3568, 0.1368, 0.8958], ["H", "4a", 0.3217, 0.2113, 0.9424], ["H", "4a", 0.5784, 0.4875, 0.352], ["H", "4a", 0.3695, 0.5032, 0.3825], ["Si", "4a", 0.0637, 0.3302, 0.2071], ["Si", "4a", 0.3267, 0.3649, 0.9982], ["Si", "4a", 0.3644, 0.0803, 0.3315], ["O", "4a", 0.0158, 0.0778, 0.5526], ["O", "4a", 0.1228, 0.3979, 0.8605], ["O", "4a", 0.2016, 0.2974, 0.3637], ["O", "4a", 0.3205, 0.1623, 0.9692], ["O", "4a", 0.2254, 0.1503, 0.3248], ["O", "4a", 0.2449, 0.4371, 0.5824], ["O", "4a", 0.2334, 0.3404, 0.1207], ["O", "4a", 0.2661, 0.0414, 0.1783], ["O", "4a", 0.3581, 0.0288, 0.4598], ["O", "4a", 0.4617, 0.0969, 0.735], ["O", "4a", 0.365, 0.2215, 0.6121], ["O", "4a", 0.4248, 0.4727, 0.3253], ["O", "4a", 0.4096, 0.2976, 0.931]], "relaxed_in": "r²SCAN", "starting_structure": "a calculated one from the Materials Project"}, "ground_state": {"method": "r²SCAN", "program": "dft", "energy_above_hull_meV_per_atom": 28, "magnetic_order": "none"}, "notes_on_the_results": {"notes": ["Without the coupling, neither edge is a threefold level that lies clear of the other bands, so no split-off energy is given.", "Spins at the valence edge: the band's two branches lie within 1 meV of each other. Near the zone-boundary point k = (0, 1, 0) they have no splitting that is linear in k, or one with a coefficient under 0.05 eV Å.", "Spins at the conduction edge: the band's two branches lie within 1 meV of each other. Near Γ they have no splitting that is linear in k, or one with a coefficient under 0.05 eV Å.", "The remaining notes are on the crystal's structure and ground state.", "The crystal's relaxation moved far from the starting structure."]}, "run_times": {"this_property": ["r²SCAN+SOC single point with band energies (52 atoms, 20 k-points, with a search for the band edges over many further k-points): 2.5 min on 16 vCPUs (AMD EPYC)."]}}